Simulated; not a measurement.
{"formula": "Ag3Mg2USe6", "space_group": "C2/m", "property": "effective masses", "method": {"name": "r²SCAN without spin–orbit coupling or phonons, as the bare bands' conductivity masses, averaged over each edge's carriers at 300 K", "program": "The DFT code and BoltzTraP2 26.3.1", "known_error": "We have no test on magnets or on f bands, whose masses depend strongly on the functional."}, "notes": ["A carrier's mass is the harmonic mean over directions.", "The distance to the next band is the least at one k-point, among the states within 0.1 eV of the edge.", "The masses are averaged over magnetic domains.", "The moments are held in their order, which a real crystal may have lost at 300 K. Another order, even of nearly the same energy, can halve or double a heavy mass.", "In reality an actinide's 5f bands are much changed by spin–orbit coupling and by correlation, which are left out, so the figures for any edge that is made of them are only a rough guide.", "The remaining notes are on the crystal's structure and ground state.", "A partly filled 5f shell has several states in r²SCAN, and a calculation can end in one that is up to 0.1 eV per atom above the lowest, with another gap and another ranking of the magnetic orders.", "The ground state's moments on uranium are the spins alone, without the orbital moments that spin–orbit coupling brings. The real moments on uranium, and their order, may be quite different, or they may vanish.", "r²SCAN puts the filled 5f levels of uranium too high and the empty ones too low, so the real gap may be much wider than r²SCAN's.", "r²SCAN can choose the wrong magnetic order, or give one to a crystal that really has none."], "caution": "Some of these results are doubtful; see the notes after them.", "values": {"electron_mass_mₑ": 2.5, "electron_masses_by_direction_mₑ": {"at 9° from the normal to the bc plane": 1.7, "along b": 3.0, "at 9° from c": 3.8}, "electron_density_of_states_mass_mₑ": 2.8, "effective_density_of_conduction_states_at_300_K_per_cm3": 1.2e+20, "distance_to_the_next_conduction_band_of_its_spin_eV": 0.02, "hole_mass_mₑ": 1.1, "hole_masses_by_direction_mₑ": {"at 8° from c": 0.64, "along b": 1.6, "at 8° from the normal to the bc plane": 1.8}, "hole_density_of_states_mass_mₑ": 3.0, "effective_density_of_valence_states_at_300_K_per_cm3": 1.3e+20, "distance_to_the_next_valence_band_of_its_spin_eV": 0.0}, "structure": {"cell": {"a": 6.915, "b": 11.931, "c": 6.829, "beta": 108.2}, "sites": [["Ag", "2a", 0, 0, 0], ["Ag", "4g", 0, 0.3498, 0], ["Mg", "4h", 0, 0.1701, 0.5], ["U", "2d", 0, 0.5, 0.5], ["Se", "4i", 0.2298, 0, 0.7283], ["Se", "8j", 0.2409, 0.3311, 0.74]], "relaxed_in": "r²SCAN", "starting_structure": "a calculated one from the Alexandria database"}, "ground_state": {"method": "r²SCAN", "program": "dft", "energy_above_hull_meV_per_atom": 24, "magnetic_order": "antiferromagnetic"}, "notes_on_the_results": {"notes": ["The gap of these bands, 0.82 eV, is well under HSE06's, 1.41, so their edges may be other states than the real ones, or have other shapes.", "The magnetic cell is twice as large as the crystal's primitive cell. That folds the bands, so the next band can be the same one, brought from another wavevector.", "A check of the slopes at some points suggests that the interpolation makes the holes about 9% too heavy."]}, "run_times": {"this_property": ["r²SCAN single point with band energies, 7 runs (24 atoms, 90 k-points, spin-polarised): from 2.5 min (bands at 55 k-points) to 6.0 min (bands at 160 k-points) on 16 vCPUs (Intel Xeon), summing to 32 min.", "BoltzTraP2, band interpolation and Boltzmann transport (24 atoms, 16 bands, 570 irreducible k-points): 10 s on 4 vCPUs (AMD EPYC).", "Together these used 8.6 vCPU-hours."]}}